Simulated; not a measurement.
{"material": "amorphous SiO₂/largely crystalline HfO₂ with an oxide layer of 50% B and 50% Lu", "family": "dipole layers between amorphous silica and largely crystalline hafnia", "design": {"dopant": "B", "codopant": "Lu", "share": 50}, "added_cations_1e14_per_cm2": {"B": 3.63, "Lu": 3.63}, "method": "Learned potentials made this structure. NEP89 quenched the two films, and PET-MAD relaxed them, and then, with every mass set to 25 u, melted the middle of the stack at 5000 K, held it at 3200 K for 4.5 ps, cooled it to 1400 K in 9 ps and then to 100 K, and relaxed it. r²SCAN at 500 eV (PAW, Γ point, dipole correction) then relaxed it for up to 12 steps, towards 0.12 eV/Å. Atoms tagged 0 stayed where the potentials put them, and those tagged 2 moved as one body. The undoped stacks' and crystalline oxides' values were calculated beforehand in the DFT code, with the same PAW files. A threshold shift is the vacuum step of a blank, which is the same stack with a layer of HfO₂, less this stack's.", "check_against_measurements": "This method missed its check: for six elements, differences between mean shifts were 0.32 V off, where 0.25 was allowed and predicting no change gives 0.44. That supports a large change's direction, and not its size. The other quantities are unchecked. No measured shift was compared for B. No measured shift was compared for Lu.", "limits": "There is no silicon channel, gate metal or fixed charge, and the layer was put at the interface by hand. The potentials have no explicit long-range electrostatics. PET-MAD's energies favour large dipoles more than r²SCAN's do, so it probably exaggerates differences between layers. The slab's free faces can set its gap. The melt's height is fixed by an assumed volume for each oxide, which the added thickness mostly repeats.", "note": "This is one small glass. Its step scatters from glass to glass by 0.6 to 1.2 V, depending on the layer, so only the mean of many is a prediction. A state's shares are as the DFT code divides it among the atoms, and another division would give other shares.", "zero_of_the_shifts": "The blank only adds HfO₂ to HfO₂, which should shift nothing, yet its vacuum step lies 0.26 ± 0.05 V from that of the stack with no layer, for an unknown cause. So the zero of these shifts is unsure by about that much, and those from the blank were mostly more negative than the measured ones. This layer's mean shift is negative from the blank and positive from the stack with no layer, so the calculation doesn't show which way it moves a threshold.", "threshold_shift_of_all_cells_V": {"mean": -0.141, "standard_error": 0.079, "cells": 125, "mean_from_the_stack_with_no_layer": 0.133}, "r2SCAN": {"vacuum_step_hafnia_less_silica_eV": -1.472, "slab_gap_eV": 4.208, "highest_filled_state_shares": {"O": 0.95, "Si": 0.0, "Hf": 0.05, "Lu": 0.0, "B": 0.0}, "lowest_empty_state_shares": {"O": 0.41, "Si": 0.0, "Hf": 0.56, "Lu": 0.02, "B": 0.0}, "threshold_shift_V": -0.434, "largest_force_left_eV_per_angstrom": 0.091, "dopants": {"B": {"effective_coordination_number": 2.91, "oxygen_bond_angstrom": 1.364, "share_of_its_oxygens_on_Si": 0.18, "share_of_its_oxygens_on_Hf": 0.64}, "Lu": {"effective_coordination_number": 5.21, "oxygen_bond_angstrom": 2.207, "share_of_its_oxygens_on_Si": 0.47, "share_of_its_oxygens_on_Hf": 0.53}}, "Si_O_Si_bridges": 42, "oxygens_on_one_Si": 12, "O_O_bonds": 0}, "structure_from_the_learned_potentials": {"cell_angstrom": [10.5, 10.5, 29.0], "elements": "O O O O O Si O Si O O O O Si O Si O Si O Si O O O O Si O Si Si Si O Si O O O Si O Si Si O Si Si O O Si O O Si O Si O O O O O O O Si Si O O O O Si O O O O O O Si O O Si O Hf O O O O Hf Hf O O Hf O O Hf O O Hf O Hf O O O O O Hf O Hf O O O O O O O Hf O O O Hf Hf Hf O O Hf O Hf Hf O O O Hf Hf Hf O O O O O O Hf Hf Hf O O Hf O O O O O O Hf O O Lu B B O Lu O O O O O B O O O Lu O Lu B", "tags": "00010111010101100110000000010110111000000010110111001100010111111011110112222121121122112121222212112222122121122112121222111122211211121111121211111111111111111111", "positions_angstrom": [[1.98, 3.914, 8.04], [7.871, 2.614, 8.158], [5.545, 5.747, 6.662], [5.152, 8.133, 10.532], [4.013, 0.08, 6.082], [0.451, 3.742, 13.354], [6.017, 4.811, 10.558], [2.548, 7.073, 12.963], [9.98, 6.447, 5.28], [8.598, 9.121, 13.838], [4.756, 4.007, 8.43], [7.393, 0.504, 12.436], [0.583, 4.335, 8.77], [6.87, 9.99, 9.957], [2.625, 0.544, 14.767], [0.914, 9.46, 9.02], [7.845, 2.907, 6.543], [0.014, 2.481, 12.43], [2.062, 10.463, 9.615], [8.814, 4.104, 6.022], [8.344, 1.584, 5.708], [6.611, 7.559, 8.339], [1.002, 4.284, 5.626], [5.262, 9.753, 6.698], [1.362, 9.98, 6.506], [8.335, 0.04, 6.23], [10.143, 5.045, 6.121], [0.784, 1.07, 12.134], [5.351, 8.254, 6.075], [2.39, 4.701, 11.241], [8.506, 6.72, 15.029], [2.798, 0.661, 8.334], [0.997, 7.38, 13.236], [6.922, 0.89, 10.812], [1.888, 4.116, 12.696], [9.176, 7.733, 5.919], [5.084, 4.227, 6.86], [10.095, 8.07, 7.215], [2.203, 3.553, 6.452], [0.196, 9.522, 7.571], [6.27, 3.27, 6.292], [4.989, 9.603, 8.285], [8.827, 0.092, 13.177], [9.394, 0.018, 7.485], [8.382, 1.519, 10.395], [5.08, 3.603, 10.006], [2.123, 1.965, 6.147], [4.197, 9.083, 11.47], [10.097, 10.457, 12.183], [5.822, 2.122, 10.404], [6.756, 10.362, 6.569], [8.835, 9.25, 5.301], [2.569, 9.518, 15.282], [5.027, 10.296, 12.1], [10.26, 2.956, 8.942], [2.582, 0.539, 6.734], [6.294, 7.138, 6.792], [3.014, 9.539, 10.484], [7.734, 7.048, 6.111], [2.832, 6.207, 11.601], [8.485, 4.135, 10.368], [7.466, 5.031, 11.276], [8.102, 6.481, 11.477], [3.545, 8.339, 12.757], [1.452, 1.057, 10.668], [10.331, 5.324, 7.723], [3.61, 3.756, 10.723], [1.106, 4.845, 10.226], [8.746, 2.799, 9.498], [7.277, 4.434, 12.791], [3.7, 4.014, 6.044], [5.971, 8.775, 9.292], [6.028, 2.672, 13.845], [1.765, 7.32, 22.192], [5.262, 0.637, 23.72], [0.014, 0.951, 21.893], [5.262, 3.444, 23.658], [7.415, 5.34, 19.323], [8.766, 2.07, 22.187], [7.041, 7.176, 19.272], [0.047, 7.421, 17.075], [1.762, 0.638, 23.715], [2.144, 3.418, 16.686], [6.208, 4.672, 14.945], [5.266, 8.698, 23.666], [5.266, 7.321, 22.196], [1.8, 5.397, 15.91], [6.353, 1.026, 15.939], [3.516, 9.986, 23.291], [1.994, 7.122, 20.058], [0.016, 9.988, 23.289], [4.865, 4.422, 19.462], [3.514, 0.952, 21.9], [8.765, 5.885, 23.717], [5.26, 5.884, 23.719], [7.019, 8.729, 21.714], [0.044, 3.447, 19.508], [0.014, 6.204, 21.897], [10.256, 1.509, 15.977], [3.182, 8.013, 17.86], [1.763, 5.884, 23.713], [3.514, 6.204, 21.897], [1.761, 3.445, 23.652], [7.014, 6.205, 21.904], [0.38, 2.759, 17.58], [3.508, 3.474, 21.702], [0.012, 4.734, 23.282], [6.585, 3.25, 17.419], [0.014, 8.725, 21.711], [8.358, 1.807, 16.966], [0.149, 7.269, 19.241], [3.511, 4.734, 23.284], [5.263, 2.07, 22.19], [8.712, 2.698, 19.852], [1.847, 1.41, 15.929], [7.016, 9.987, 23.296], [5.426, 2.046, 20.094], [1.763, 2.069, 22.184], [6.358, 6.604, 15.794], [1.768, 8.696, 23.661], [8.763, 3.446, 23.656], [0.01, 3.475, 21.699], [1.547, 8.816, 16.85], [5.216, 2.79, 15.719], [3.061, 9.092, 19.575], [8.656, 4.123, 16.56], [7.013, 3.478, 21.704], [7.015, 0.955, 21.906], [8.766, 8.697, 23.669], [5.058, 7.383, 19.871], [1.142, 9.223, 18.798], [7.013, 4.735, 23.288], [6.763, 3.522, 19.595], [3.841, 5.983, 18.732], [8.841, 7.63, 20.009], [8.769, 0.638, 23.717], [3.611, 2.542, 19.378], [1.692, 2.361, 20.071], [0.521, 3.284, 14.957], [7.43, 7.357, 17.357], [10.421, 5.337, 18.99], [3.523, 8.728, 21.71], [2.507, 4.387, 18.438], [8.766, 7.324, 22.197], [7.701, 10.057, 17.243], [4.136, 1.109, 14.738], [10.044, 5.418, 15.759], [7.882, 3.148, 16.964], [7.398, 0.732, 16.755], [3.533, 4.046, 15.21], [9.364, 7.095, 13.009], [4.956, 6.071, 17.135], [3.461, 0.406, 19.16], [10.456, 10.046, 16.295], [10.013, 5.036, 13.548], [9.1, 1.119, 14.402], [6.524, 3.931, 13.782], [1.833, 0.775, 13.351], [6.066, 8.338, 14.988], [3.282, 6.25, 14.213], [5.771, 10.287, 14.067], [3.872, 2.518, 17.325], [8.717, 8.679, 16.053], [2.892, 5.28, 15.054]]}, "structure_after_r2SCAN": {"cell_angstrom": [10.5, 10.5, 29.0], "elements": "O O O O O Si O Si O O O O Si O Si O Si O Si O O O O Si O Si Si Si O Si O O O Si O Si Si O Si Si O O Si O O Si O Si O O O O O O O Si Si O O O O Si O O O O O O Si O O Si O Hf O O O O Hf Hf O O Hf O O Hf O O Hf O Hf O O O O O Hf O Hf O O O O O O O Hf O O O Hf Hf Hf O O Hf O Hf Hf O O O Hf Hf Hf O O O O O O Hf Hf Hf O O Hf O O O O O O Hf O O Lu B B O Lu O O O O O B O O O Lu O Lu B", "tags": "00010111010101100110000000010110111000000010110111001100010111111011110112222121121122112121222212112222122121122112121222111122211211121111121211111111111111111111", "positions_angstrom": [[1.98, 3.914, 8.04], [7.871, 2.614, 8.158], [5.545, 5.747, 6.662], [5.196, 8.15, 10.498], [4.013, 0.08, 6.082], [0.431, 3.804, 13.189], [5.992, 4.817, 10.557], [2.621, 7.193, 12.892], [9.98, 6.447, 5.28], [8.693, 9.108, 13.65], [4.756, 4.007, 8.43], [7.319, 0.42, 12.351], [0.583, 4.335, 8.77], [6.923, 10.019, 9.859], [2.544, 0.576, 14.557], [0.914, 9.46, 9.02], [7.845, 2.907, 6.543], [-0.008, 2.594, 12.205], [2.055, 10.464, 9.583], [8.814, 4.104, 6.022], [8.344, 1.584, 5.708], [6.611, 7.559, 8.339], [1.002, 4.284, 5.626], [5.262, 9.753, 6.698], [1.362, 9.98, 6.506], [8.335, 0.04, 6.23], [10.143, 5.045, 6.121], [0.704, 1.149, 11.958], [5.351, 8.254, 6.075], [2.402, 4.793, 11.194], [8.435, 6.696, 14.795], [2.798, 0.661, 8.334], [1.075, 7.504, 13.184], [6.806, 0.895, 10.768], [1.901, 4.206, 12.642], [9.176, 7.733, 5.919], [5.084, 4.227, 6.86], [10.095, 8.07, 7.215], [2.203, 3.553, 6.452], [0.196, 9.522, 7.571], [6.27, 3.27, 6.292], [4.989, 9.603, 8.285], [8.796, 0.086, 12.992], [9.394, 0.018, 7.485], [8.261, 1.639, 10.449], [5.051, 3.619, 9.993], [2.123, 1.965, 6.147], [4.222, 9.139, 11.342], [10.02, 10.538, 11.937], [5.728, 2.127, 10.338], [6.756, 10.362, 6.569], [8.835, 9.25, 5.301], [2.564, 9.545, 15.041], [5.035, 10.442, 11.806], [10.26, 2.956, 8.942], [2.582, 0.539, 6.734], [6.294, 7.138, 6.792], [2.958, 9.481, 10.437], [7.734, 7.048, 6.111], [2.856, 6.308, 11.531], [8.506, 4.264, 10.206], [7.473, 5.054, 11.182], [8.02, 6.534, 11.408], [3.661, 8.451, 12.706], [1.475, 1.122, 10.556], [10.331, 5.324, 7.723], [3.59, 3.814, 10.705], [1.099, 4.911, 10.203], [8.732, 2.836, 9.489], [7.426, 4.298, 12.631], [3.7, 4.014, 6.044], [6.012, 8.792, 9.258], [6.022, 2.615, 13.604], [1.665, 7.292, 21.832], [5.162, 0.609, 23.36], [-0.086, 0.922, 21.533], [5.161, 3.416, 23.298], [7.283, 5.34, 18.973], [8.666, 2.042, 21.827], [6.928, 7.179, 18.967], [-0.074, 7.405, 16.775], [1.662, 0.609, 23.355], [2.05, 3.417, 16.404], [6.148, 4.65, 14.649], [5.166, 8.669, 23.306], [5.166, 7.293, 21.836], [1.745, 5.422, 15.654], [6.239, 0.974, 15.698], [3.416, 9.957, 22.931], [1.911, 7.077, 19.71], [-0.084, 9.959, 22.929], [4.764, 4.39, 19.148], [3.414, 0.923, 21.54], [8.665, 5.856, 23.357], [5.16, 5.855, 23.359], [6.919, 8.701, 21.354], [-0.041, 3.461, 19.18], [-0.086, 6.175, 21.538], [10.179, 1.48, 15.757], [3.097, 7.927, 17.488], [1.663, 5.855, 23.353], [3.414, 6.176, 21.537], [1.661, 3.416, 23.292], [6.914, 6.177, 21.544], [0.279, 2.763, 17.299], [3.408, 3.445, 21.342], [-0.088, 4.705, 22.922], [6.486, 3.216, 17.104], [-0.086, 8.696, 21.351], [8.257, 1.76, 16.698], [0.06, 7.273, 18.92], [3.41, 4.706, 22.924], [5.163, 2.041, 21.83], [8.628, 2.708, 19.501], [1.769, 1.396, 15.735], [6.916, 9.959, 22.936], [5.342, 2.013, 19.746], [1.663, 2.041, 21.824], [6.288, 6.582, 15.487], [1.668, 8.667, 23.301], [8.663, 3.417, 23.296], [-0.091, 3.447, 21.339], [1.472, 8.754, 16.511], [5.13, 2.801, 15.44], [3.046, 9.025, 19.208], [8.554, 4.072, 16.266], [6.912, 3.45, 21.344], [6.915, 0.926, 21.546], [8.666, 8.668, 23.309], [4.928, 7.381, 19.532], [1.104, 9.179, 18.45], [6.913, 4.706, 22.928], [6.663, 3.513, 19.252], [3.734, 5.931, 18.404], [8.743, 7.585, 19.672], [8.669, 0.61, 23.357], [3.517, 2.472, 19.053], [1.589, 2.313, 19.726], [0.462, 3.278, 14.758], [7.316, 7.343, 17.068], [10.314, 5.347, 18.594], [3.423, 8.699, 21.35], [2.38, 4.362, 18.16], [8.666, 7.295, 21.837], [7.601, 10.026, 17.025], [4.033, 1.175, 14.458], [9.96, 5.426, 15.617], [7.789, 3.094, 16.668], [7.286, 0.692, 16.516], [3.479, 4.066, 14.963], [9.406, 7.135, 12.83], [4.882, 6.006, 16.829], [3.415, 0.342, 18.807], [10.388, 10.018, 16.021], [10.03, 5.118, 13.381], [9.061, 1.159, 14.165], [6.553, 3.86, 13.553], [1.705, 0.812, 13.188], [6.085, 8.345, 14.72], [3.358, 6.345, 14.122], [5.645, 10.282, 13.866], [3.784, 2.513, 17.027], [8.625, 8.661, 15.821], [2.875, 5.319, 14.855]]}, "run_times": ["melt and quench of 2 cells with the learned potential PET-MAD, 64 runs (164 atoms): 3,859 to 5,714 s each on 4 vCPUs (AMD EPYC, Intel Xeon).", "r²SCAN relaxation, 127 runs (164 atoms): 118 to 786 s each on 16 vCPUs (AMD EPYC, Intel Xeon).", "HSE06 single point, 4 runs (164 atoms): 453 to 815 s each on 16 vCPUs (AMD EPYC, Intel Xeon)."]}